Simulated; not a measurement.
{"compound": "Cu(S2CNMe2)2", "formula": "C6H12CuN2S4", "g_per_mol": 304.0, "ligands_with_charges_guessed_from_their_bond_lengths": {"S2CNMe2": "CN(C)C(=S)[S-], bound by 2 S"}, "crystal": "The start is a measured structure (at 293 K, Fan and Wu, 2009, doi:10.1107/S1600536809006230; COD 2221156). As it's used here, it's in C2/c and is made of molecules, with 4 C6H12CuN2S4 in a primitive cell.", "method": "Plane-wave PAW DFT in VASP 6.6.1, at 520 eV, without spin–orbit coupling. rev-vdW-DF2 relaxed the crystal, with its cell and in its starting symmetry unless a mode at Γ proved clearly unstable, and the free molecule. r²SCAN-D4, r²SCAN+rVV10 and, in all but the dearest crystals, PBE0-D4 are single points on those structures. The compound is taken to stay this crystal and to evaporate whole: melting, other crystal forms, the loss of a ligand and decomposition weren't calculated, so a value doesn't show that it can be sublimed. Each molecule is in a cube that keeps it over 9 Å from its images, with a dipole correction. The crystal's k-mesh is 2×2×1 for its energies, in a primitive cell of 7.8×10.4×15.2 Å. PBE0's exact exchange is cut off at 7 Å in both phases. No larger or smaller molecule was tried in the vapour. Every method shares rev-vdW-DF2's harmonic vibrations. The crystal has no thermal expansion or disorder, which overstates the entropy of sublimation and the pressure. The gas is ideal, with one conformer and any mirror image. Above its melting point the real pressure is the liquid's, which is lower. The vibrations come from finite differences, of 0.007 Å in the gas and 0.015 Å in the crystal, in a cell of 300 atoms at one k-point, with Phonopy and no dipole–dipole correction. Imaginary modes count as real, and none as under 8 cm⁻¹. By our own approximation, each group that can turn has a weak further spring, so that its entropy tends to a free rotor's and doesn't grow without limit.", "known_errors": ["In a check against measurements, rev-vdW-DF2 met our marks for enthalpies and temperatures, but missed our mark for changes between like compounds. They're mostly halides, carbonyls, cyclopentadienyls and β-diketonates, with no amide or alkoxide. Some vibrations, single points and gases' shapes were redone after its first scores.", "On 69 measured crystals the enthalpy's mean error was 13% in rev-vdW-DF2, 13% in r²SCAN-D4, 19% in r²SCAN+rVV10 and 11% in PBE0-D4, with biases of +8%, +3%, +17% and +3%. Part of that is the measurements', as two of one compound differ by 13% on average, in the 39 that have several. In rev-vdW-DF2 the change between 92 like pairs was off by 14 kJ/mol (81% of its mean size), with the right sign in 40 of the 53 changes of 10 kJ/mol or more.", "On 29, the kelvins at which a measured pressure is reached were off by 8%, 12%, 8% and 12%, in that order of methods, and the pressures by a mean 1.0, 1.6, 1.0 and 1.7 powers of ten. For the 16 metal-organics, hypothetical packings included, log10 of the calculated pressure over the measured one averaged +1.2, +1.9, +0.1 and +2.4, and 9 M(acac)3's entropies of sublimation were 12 to 20% too high, which r²SCAN+rVV10's high enthalpies offset.", "Hypothetical packings were off by 24% in 25 enthalpies and 15% in 6 temperatures, in rev-vdW-DF2. The worst temperature, ZrBr4's, was off by -44%.", "A second DFT program, our DFT code, repeated 44 early crystals' static energies on the same structures. It differed by a mean 1.5% in r²SCAN+rVV10, but was always lower in rev-vdW-DF2: by 4 to 7% for compounds with carbon, and by up to 18% for halides.", "In small crystals, 680 eV (six tested) or finer grids (five) moved the static energies by 0.6% at most. Another 3 Å on the least vacuum and the mesh's least repeat (eleven) moved them by up to 0.3%, or 2% in SbI3. A larger cell for the vibrations moved six crystals' entropies by up to 1.6%, and their lowest optical modes by up to 7%, but in 39 whose first cell had forces of over 0.04 eV/Å it moved the entropy by up to 6%, and in 17 of those a low mode by 10 to 58%. ", "For a random 30 early molecules of over 35 atoms, a longer search of the gas's shapes, from another seed, gained at most 0.6 kJ/mol (0.3% of the static energy). "], "spin": {"net_unpaired_electrons": "1", "about": "The lowest that was found in r²SCAN, for the molecule in its starting shape. It's held in both phases, with the crystal's molecules parallel.", "others_in_kJ_per_mol_above_it": {"3": 325}}, "sublimation": [{"change": "Cu(S2CNMe2)2, crystal → Cu(S2CNMe2)2, gas", "static_energy_kJ_per_mol": {"rev-vdW-DF2": 155.5, "r²SCAN-D4": 147.2, "r²SCAN+rVV10": 159.5, "PBE0-D4": 151.6, "range": "12.3 kJ/mol, 8% of their mean size"}, "enthalpy_at_298_K_kJ_per_mol": {"rev-vdW-DF2": 150.4, "r²SCAN-D4": 142.2, "r²SCAN+rVV10": 154.5, "PBE0-D4": 146.5, "range": "12.3 kJ/mol, 8% of their mean size"}, "entropy_at_298_K_and_1_bar_J_per_mol_K": 247, "zero_point_change_kJ_per_mol": -3.8}], "vapour_pressure_over_the_crystal": {"°C": [25, 175, 225, 275], "log10_Pa": {"r²SCAN-D4": [-7.0, 1.3, 2.9, 4.2], "r²SCAN+rVV10": [-9.2, -0.2, 1.6, 3.0], "PBE0-D4": [-7.8, 0.8, 2.4, 3.8]}, "K_at_which_it_is_133_Pa_(1_Torr)": {"rev-vdW-DF2": 502, "r²SCAN-D4": 473, "r²SCAN+rVV10": 516, "PBE0-D4": 488, "range": "43 K, 9% of their mean size"}}, "parts_of_the_first_static_energy_kJ_per_mol": {"parting_the_rigid_molecules_in_rev-vdW-DF2": 170.6, "their_relaxing_in_the_gas_in_rev-vdW-DF2": -15.2, "the_D4_term_of_r²SCAN-D4": 74.8, "the_D4_term_of_PBE0-D4": 141.8}, "in_rev-vdW-DF2": {"mean_bonds_Å": {"measured": {"Cu–S": 2.32}, "relaxed_crystal": {"Cu–S": 2.346}, "gas": {"Cu–S": 2.314}}, "crystal": {"joining": "Unlike in its start, a metal is now within bonding distance of another molecule's atom, so the relaxed crystal's molecules are joined.", "density_g_per_cm3": 1.799, "short_contacts_between_molecules_Å": {"S···H": 2.7, "S···C": 3.4, "S···S": 3.6, "Cu···S": 2.61}, "lowest_optical_modes_at_Γ_cm-1": "16 26 27 30 30 35 39 45 45 46 48 51", "space_group": "C2/c", "hall_symbol": "-C 2yc", "cell_Å_and_degrees": [7.819, 19.305, 15.166, 90.0, 101.271, 90.0], "fractional_sites": "Cu 0.5767 0.3797 0.8623; S 0.4993 0.3606 0.0006; S 0.5575 0.2582 0.8709; S 0.7277 0.3911 0.7444; S 0.6633 0.4973 0.8677; N 0.4793 0.2239 0.0309; N 0.2819 0.0270 0.7168; C 0.5088 0.2739 0.9750; C 0.7324 0.4786 0.7697; C 0.4988 0.1506 0.0107; C 0.4384 0.2397 0.1187; C 0.3200 0.0109 0.6285; C 0.2675 0.1005 0.7372; H 0.5895 0.1452 0.9642; H 0.3711 0.1275 0.9812; H 0.5536 0.1234 0.0738; H 0.3718 0.2899 0.1164; H 0.5598 0.2412 0.1702; H 0.3529 0.1988 0.1361; H 0.4548 0.0261 0.6256; H 0.2292 0.0399 0.5768; H 0.8037 0.4552 0.6152; H 0.3107 0.1100 0.8097; H 0.1307 0.1176 0.7163; H 0.3486 0.1307 0.6997"}, "gas": {"Cu(S2CNMe2)2": {"search": "The learned potential OrbMol-v2 relaxed 24 shaken starts, with any groups turned, and no other isomer tried. DFT relaxed the shape that it has in the crystal's start, and the potential's lowest. They ended within 0.3 kJ/mol.", "ligand_atoms_at_bonding_distance": "Cu has 4 S", "dipole_D": 0.0, "symmetry_within_0.3_Å": {"symmetry_number": 4}, "lowest_modes_cm-1": "11 22 38 39 41 43 55 55 113 114 116 136", "structure_Å": "Cu 0.000 0.000 0.000; S 0.696 2.155 -0.475; S 1.419 -0.296 -1.804; S -0.696 -2.155 0.475; S -1.419 0.296 1.804; N 2.402 2.099 -2.565; N -2.402 -2.099 2.565; C 1.609 1.409 -1.725; C -1.609 -1.409 1.725; C 3.152 1.456 -3.635; C 2.535 3.547 -2.502; C -2.535 -3.547 2.502; C -3.152 -1.456 3.635; H 3.029 0.370 -3.575; H 4.220 1.711 -3.543; H 2.789 1.811 -4.615; H 1.978 3.935 -1.642; H 2.143 4.003 -3.427; H 3.599 3.816 -2.401; H -3.599 -3.816 2.401; H -2.143 -4.003 3.427; H -1.978 -3.935 1.642; H -3.029 -0.370 3.575; H -2.789 -1.811 4.615; H -4.220 -1.711 3.543"}}}, "doubts": ["Some of these results are doubtful; see the notes after them."], "notes_on_the_results": {"doubts": ["Free Cu(S2CNMe2)2 has 1 mode under 15 cm⁻¹ in size. Unless it's only a group's turning, such a mode swings too far in the harmonic model, and each may overstate the pressure two to four times."]}, "run_times": ["r²SCAN single point on a molecule, to choose its spin, in VASP, 2 runs (25 atoms): 113 to 414 s each on 16 vCPUs (AMD EPYC).", "rev-vdW-DF2 relaxation of a crystal and its cell in VASP (100 atoms): 5,154 s on 16 vCPUs (AMD EPYC).", "rev-vdW-DF2 force constants of a crystal by finite differences in VASP, 19 runs (300 atoms): 3,900 to 8,870 s each on 32 vCPUs (AMD EPYC, Intel Xeon).", "phonons and free energies from the force constants, in Phonopy (100 atoms): 5 s on 4 vCPUs (Intel Xeon).", "single points on a crystal, up to r²SCAN+rVV10, in VASP (100 atoms): 1,438 s on 16 vCPUs (AMD EPYC).", "single points on a crystal, up to PBE0, in VASP (100 atoms): 15,130 s on 32 vCPUs (Intel Xeon).", "rev-vdW-DF2 single point on a molecule in its crystal's shape, in VASP (25 atoms): 149 s on 16 vCPUs (AMD EPYC).", "a search of a molecule's shapes, with the learned potential OrbMol-v2 (25 atoms): 37 s on 8 vCPUs (AMD EPYC).", "rev-vdW-DF2 relaxation of a molecule in VASP, 2 runs (25 atoms): 431 to 983 s each on 16 vCPUs (AMD EPYC).", "rev-vdW-DF2 force constants of a molecule by finite differences in VASP (25 atoms): 2,932 s on 16 vCPUs (Intel Xeon).", "single points on a molecule, up to r²SCAN+rVV10, in VASP (25 atoms): 450 s on 16 vCPUs (AMD EPYC).", "single points on a molecule, up to PBE0, in VASP (25 atoms): 303 s on 16 vCPUs (AMD EPYC)."]}